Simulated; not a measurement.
{"film": "NiAl", "face": "NiAl(100)", "precursor": "Ni(iPr-amd)2", "co_reactants": ["AlH(CH3)2"], "abbreviations": {"HiPr-amd": "N,N'-diisopropylacetamidine, C8H18N2", "iPr-amd": "N,N'-diisopropylacetamidinate, C8H17N2"}, "about": "A calculated cycle of thermal atomic layer deposition (ALD), in growth on one face of the film itself, so it says nothing of nucleation on another material. Its values are calculated, and use a measurement only where they say so. The precursor and the process may never have been tried, and volatility wasn't calculated. * marks an adsorbed species, (g) a gas and (s) a solid. Formulas show which atoms are joined, and no multiple bonds.", "caveat": "In rev-vdW-DF2's tests of this slab with Cl, CO and an adatom, a finer k-mesh than the energies' moved an energy of adsorption by up to 0.02 eV (1.4%), a wider cell (where the site was the same) by 0.007 eV (0.4%), and more held layers by 0.03 eV (1.9%), where the percentages are of those energies' mean size.", "series": ["Thermal ALD on NiAl(100) with AlH(CH3)2, in which the metal's precursor changes", "Thermal ALD on NiAl(100) from Ni(iPr-amd)2, in which the co-reactant changes", "Thermal ALD from Ni(iPr-amd)2 and AlH(CH3)2, in which the film or its face changes"], "conditions": "Ni(iPr-amd)2 at 10 Pa for 2 s, then AlH(CH3)2 at 100 Pa for 10 s, each followed by 5 s in vacuum. Single AlH(CH3)2 units are in equilibrium with larger molecules, which are taken to land as such units with no barrier.", "method": {"slab": "The slab was cut from the crystal at rev-vdW-DF2's lattice (a = 2.881 Å), and is 8.6 Å thick, with its lowest 57% of atoms held and Al outermost. In rev-vdW-DF2 its surface energy is 26% above that of the lowest face that was tried, (110), at chemical potentials midway between those of the film's equilibria with its two neighbouring solids.", "dft": "Plane-wave PAW DFT in our DFT code. Each adsorbed fragment and each step was calculated alone on a slab about 11 to 14 Å wide. Learned potentials proposed poses and paths, and rev-vdW-DF2 gave the structures and the adsorbates' harmonic vibrations. r²SCAN+rVV10, optB88-vdW and RPBE are single points on those. optB88-vdW is close kin to rev-vdW-DF2, so their agreement shows little. RPBE has no dispersion, and can leave a molecule unbound on those structures, which acts as a false barrier to its landing, so its kinetics means little for bulky precursors.", "network": "The steps were listed by rule: the loss of each ligand, the scissions of small fragments, chosen transfers of H and of ligands, and the ways to volatile products. A step outside that list may be faster. A metal complex or silane that any of our cycles doses is taken only in the pose in which it lands, even where a step makes it on the face. Some have a form that is lower by 0.2 to about 2 eV, so such a step can be far too slow. A larger ligand breaks down only by the one or two routes that a rough search with the learned potential PET-MAD found easiest, and takes H in one order. That choice matters: for one Ru precursor, adding other cycles' carbon fragments cut the growth 7 to 600 times, and the precursor's own deposition thousands of times. The co-reactant by itself runs on all this cycle's steps, which depend on the precursor's ligands, so its own deposit, and whether growth counts as self-limited, can differ greatly between cycles on one face.", "rates": "Harmonic transition-state theory, on the adsorbates' own modes less a saddle's lowest, with those under 50 cm⁻¹ raised to that, and ideal gases with their full entropy. There's no tunnelling, and equivalent paths count once. Diffusion and a molecule's landing in its adsorbed state are assumed to have no barrier. An atom joins or leaves a solid, with no barrier, as a bare adatom. On a flat face a lone one usually lies well above the solid, so the last ligand may leave more easily at a real step or island. A metal atom can also do so with one of the face's O, as at a kink, and in a further run with one halogen. Either can give etching, which may or may not be real. Where DFT's layers of a compound film's own elements, or of Al or Zn, gather into islands, atoms also pass straight between those and the solids, which can speed etching as well as growth, though a step's values are a lone adatom's. Other atoms first have to leave theirs.", "simulation": "Our own mean-field rate equations, with 15 sites a nm² and nothing fitted to measurements, ran from the clean face for up to 100 cycles. Residues can go on building up for thousands, so even a growth that isn't marked as still changing may later fall, or stop. By-products never return, one with a metal, Si or B but no C or H leaves no faster than its vapour pressure in that functional allows (where it isn't also a reactant, and the calculated solids and 100 Pa of O2 can make it up; RPBE's is often many powers of ten above the others', and can give false etching), and the face keeps its structure. In a cycle, residues stay on top and block the face, and a solid that their chemical potentials favour is only noted. The precursor was also run by itself, on the steps that all its cycles on this face share, and once more with its metal's carbides, nitrides, oxides and phosphides free to grow and one atomic layer of the film within reach. Any carbon of its own can also become graphite, with no barrier, in a third such run, and in no other. In those three its own O, and its N except on a nitride, are crowded as its other fragments are. No other solid has a surface of its own, so the model can miss the growth of an oxide that ends a real window. The cycles ended sooner only where they repeated exactly, or were very slow to integrate. Any others are marked as still changing if their deposit varied by over 5% plus 0.005 atoms a nm² in the last 30, unless they swing. A swing's mean can depend on the time steps. The metal and each calculated compound of the film's two elements can grow, with no barrier to nucleation or to mixing, though a bare metal atom reaches a compound only through its pure solid, and one atomic layer of the earlier film can react in each cycle, or in the whole of a reactant's run by itself. Many windows rest on that depth. Bare foreign adatoms that are under 1e-20 a site name no solid, unless the face also holds islands of them, or bare carbon chains.", "crowding": "A fragment's binding weakens as in DFT's layers of it, or of one with the same two or more atoms other than H, and steeply beyond the densest, which a small cell can make too sharp for a large ligand. Any other, and NH3, is raised by the layer's spreading pressure times its van der Waals footprint, and if it's volatile by at most its binding. Any attraction in DFT's layers is left out, unless single atoms gather into islands. A gas with a calculated vapour pressure counts as volatile above 1e-4 Pa, a sharp switch that can itself start or stop the growth. Only this cycle's own layers lend their curves, so another cycle on this face may crowd the same fragment differently. A molecule that may lie on top of the layer takes almost no room, so one that evaporates slowly can pile up past a layer. A metal complex's saddle is raised as its reactants are, and any other by the mean of its two sides. There are no hydrogen bonds between unlike species, so NH3 and H2O are hindered too much. In 5678 of our rev-vdW-DF2 calculations of a fragment or a saddle in a layer of another, made after this rule was chosen, the mean rise was 0.52 eV, and 0.80 eV by this rule, whose mean error was 0.50 eV (77% of the rises' mean size). 40% of those layers were of O, CO, Cl or F, and 75% on pure metals. A full layer can jam, since a step's products need their whole size in it, which can give a false lack of growth. Growth can be very sensitive to those sizes: making one residue 7% smaller cut one cycle's a hundredfold, and giving fragments that differ only in H their own sizes, in place of one, moved some onsets by over 200 K, in several functionals alike. The model also assumes that H crowds only H, that bare metal atoms crowd only each other, that a co-reactant's own O, N, halogen, Si, B, Al or Zn species crowd only each other (but for O beside a halide or oxide precursor), and that all the rest crowd each other. In DFT's layers those groups do crowd each other. The assumption stands in for a real layer's defects and for reactions on top of it, so the groups' amounts can add up to more than a real face holds. One further run has a single group. Where a layer was calculated in two cells, and its lone fragment binds more strongly in the wider one than in the narrower, that gain is left out, as is any smaller repulsion."}, "checks_against_measurements": ["This model missed our pass mark against published processes (70% of each outcome right, and temperatures within 50 K, better than guessing their median and 75% in order). So did an earlier version, whose cases guided its changes. It ran at its own doses, on flat faces, and is fitted to no case, but wasn't built blind to any. Growth counted, self-limited or not, at any temperature that the paper tried, unless one foreign solid stayed favoured. The figures are rev-vdW-DF2's. Its new cases are too few for a pass. Of 6 processes that grew the metal, it grew it in 3, but all of those are just old cases with one more dose. In 6 that grew an oxide or a nitride, it grew no metal, but nothing else either. For 7 precursors, its temperatures of decomposition were a mean 219 K from the published ones (42% of the absolute temperature; +162 K with its sign), or 120 K (23%; +40 K) if their carbon can become graphite, against 85 K for guessing their median. Many of the published ones are only upper bounds, and one is disputed. On the old cases, which are no test of the changes, it grew the metal in 19 of the 24 that did (RPBE in 4, and rev-vdW-DF2 in 2 if every adsorbate crowds every other), and wrongly in 3 of the 11 that didn't. It was off by 78 K (16%; +58 K) in 18 lowest reported temperatures of growth, against 47 K for guessing, and by 267 K (50%; +255 K) in 8 of decomposition, or 126 K (24%; +37 K) with graphite, against 86 K. Temperatures outside 50 to 650 °C count as those ends, and without graphite 9 of the 15 precursors didn't decompose below 650 °C. Most of the processes that grew the metal burn the ligands of Ru, Rh or Ir, and none confirms the model's growth from a chloride, or of a silicide or an aluminide.", "The model also missed our pass mark on published processes for Co, Cu, Ni, Pt, W and four nitrides, with no silicide or aluminide among them. They were listed beforehand, but the model was then changed after runs on closely related cycles, and a few weren't calculated. In rev-vdW-DF2 it grew the metal in 13 of 15 that did (7 if every adsorbate crowds every other, and 4 in RPBE), though two of those were only a Cu precursor's own decomposition. The count stayed at 13 until more of nitrogen's steps were added, which made it 14, but that came after these results had been seen, so the gain is no test. It grew the metal in just 2 of 12 more that had been set aside as poorer tests. It grew a conducting nitride in 2 of 10 that did, and only from 450 °C. Of 28 that gave an oxide, another nitride or nothing, it wrongly grew the conductor in 11 (4 with that crowding), and nothing in 14. With O₂ or O₃ as the only co-reactant, all 12 processes of Co, Cu, Ni and W really gave oxides, but it gave the metal in 7. It was off by a mean 122 K (23% of the absolute temperature; +89 K with its sign) in 11 lowest reported temperatures of growth, most of all on the nitrides, against 79 K for guessing their median. In 11 temperatures of decomposition, many only bounds and none on Cu or Ni, it was off by 264 K (51%; +264 K), or 135 K (26%; +84 K) with graphite, against 66 K. Those figures count as 650 °C the 2 that didn't grow below that, and the 7 that didn't decompose (1 with graphite).", "Against the tabulated enthalpies of 26 whole reactions of 12 precursors (halides, carbonyls and RuO₄), for each molecule of precursor, the mean absolute error was 1.57 eV (47% of the mean size) in rev-vdW-DF2, 1.59 (47%) in r²SCAN+rVV10, 1.94 (57%) in optB88-vdW and 1.76 (52%) in RPBE. Every one was too far uphill in every method, so the methods' spread doesn't show this error. VASP repeated three of them in all but RPBE, and was a further 0.05 to 0.36 eV uphill (2% to 13% of the error). In rev-vdW-DF2, 93 differences between them of over 0.3 eV (5.1 on average) were 15% off, and 95% had the right sign. So rev-vdW-DF2 missed our pass mark (0.5 eV and 15%). For 3 that burn two precursors' ligands, the mean absolute error was 5.53 eV (8.9% of the mean size) in rev-vdW-DF2, 4.46 (7.1%) in r²SCAN+rVV10, 5.67 (9.1%) in optB88-vdW and 4.88 (7.8%) in RPBE. So rev-vdW-DF2 missed our pass mark (the same).", "Against 15 barriers of small molecules on Ru, Rh, Ir and NiAl, derived from measurements (three are those of functionals that match molecular beams, one of them RPBE), the mean absolute error was 0.41 eV (46% of the mean size) in rev-vdW-DF2, 0.50 (55%) in r²SCAN+rVV10, 0.35 (39%) in optB88-vdW and 0.16 (18%) in RPBE. On average rev-vdW-DF2 put the 7 from the gas 0.56 eV (77%) too low, the 5 splittings on the surface 0.29 eV (31%) too low and the 3 recombinations 0.28 eV (22%) too high. In rev-vdW-DF2, 29 differences between them of over 0.2 eV (0.87 on average) were 58% off, and 86% had the right sign. So rev-vdW-DF2 missed our pass mark (0.2 eV and 25%, with differences under 50% off and 85% right in sign). RPBE met it. Trends between faces are barely tested. No measured case had a halogen, a precursor or a large ligand, or was on Mo or a silicide.", "Against 9 binding energies of H, O and small molecules on Ru, Rh and Ir, derived from measurements, the mean absolute error was 0.33 eV (29% of the mean size) in rev-vdW-DF2, 0.49 (43%) in r²SCAN+rVV10, 0.33 (29%) in optB88-vdW and 0.29 (25%) in RPBE. In rev-vdW-DF2, all of them were too strong. RPBE's error is mostly that of NH₃ and two alkanes, which it binds too weakly or not at all. In rev-vdW-DF2, 7 differences between them of over 0.2 eV (0.61 on average) were 25% off, and 100% had the right sign. So rev-vdW-DF2 missed our pass mark (0.2 eV and 25%, with differences under 50% off and 85% right in sign). Trends between faces are barely tested. No measured case had a halogen, a precursor or a large ligand, or was on Mo or a compound."], "this_network": {"fragments": 89, "steps": {"with a saddle": 121, "with no saddle on their lowest proposed path": 2, "with an estimated top": 5}, "layers": 15}, "how_steps_are_given": "Each functional's list is the reaction energy and the barrier (electronic, in eV), and log10 of the rate constant per second at 200, 300 and 400 °C. All are for the bare face, and count from reactants that lie apart, so crowding changes them. A rate is the constant times each reactant's coverage, and a landing's is for one site at its dose's pressure. The bonds and the prefactor are rev-vdW-DF2's, and the prefactor goes with the electronic barrier at 300 °C. The lists of fastest steps rank only scissions, chosen transfers and desorption, and not additions or most other reverse steps, which may be faster.", "cycle": {"simulation": "rev-vdW-DF2's at 350 °C", "outcome": "the cycles deposit an excess of the co-reactant's metal, with solid AlN favoured; the co-reactant by itself, from the clean face, goes on depositing its own metal", "route": "A closed route for one unit of film, which doesn't run at any useful rate. It's pieced together from the commonest steps in any of that simulation's cycles, with a preference for taking up a co-reactant and for ordinary by-products.", "net": {"reaction": "Ni(iPr-amd)2(g) + 3/4 [AlH(CH3)2]2(g) → NiAl(s) + 1/2 Al(CH3)3(g) + 2 CH3CH(CH3)NC(CH3)NC(CH3)CH3(g) + H2(g) + 3/2 CH4(g)", "electronic energy, and free energy at 200, 300 and 400 °C with each gas at 1 bar, in eV": {"rev-vdW-DF2": [-1.04, -3.66, -4.15, -4.63], "r²SCAN+rVV10": [-0.82, -3.44, -3.93, -4.41], "optB88-vdW": [-0.76, -3.37, -3.86, -4.35], "RPBE": [-1.84, -4.45, -4.94, -5.42]}, "agreement": "The functionals agree on the sign at 300 °C, where they differ by up to 1.08 eV, or 26% of its mean size.", "by_other_methods": {"about": "Enthalpy at 298 K, partly from measurement. The gases and the solid's free atoms are in each method, in Gaussians, with rev-vdW-DF2's vibrations. The atoms condense by their elements' measured enthalpies of sublimation (CRC Handbook, 2000), and a compound forms from its elements in rev-vdW-DF2. It has no spin–orbit coupling, whose lowering of a heavy atom would put deposition further downhill. No rate or simulation uses it. Against the tabulated enthalpies of 12 reductions of gaseous halides and oxides by H₂, the mean absolute error was 0.46 eV (20% of the mean size) in ωB97M-V, 0.55 (23%) in ωB97M(2) and 0.35 (15%) in CCSD(T). So ωB97M-V missed our pass mark (0.5 eV and 15%). On the 26 reactions by which the slabs' methods were checked, the mean absolute error was 0.72 eV (21% of the mean size) in ωB97M-V, 0.85 (25%) in ωB97M(2) and 0.32 (9.4%) in CCSD(T). On the 3 that burn ligands, the mean absolute error was 1.68 eV (2.7% of the mean size) in ωB97M-V, 1.68 (2.7%) in ωB97M(2) and 0.32 (2.1%) in CCSD(T) (on the 1 that gave a value). No scored case had Rh or Ir. The double hybrid ωB97M(2) can break down on Ni and Co complexes: it gives 4.0 eV for Ni(CO)4 → Ni + 4 CO, over twice CCSD(T)'s 1.9. No scored case had Co.", "enthalpy_at_25_°C_eV": {"ωB97M-V": -1.08, "ωB97M(2)": -0.79}}}, "doses": [{"dose": "Ni(iPr-amd)2", "sum": "Ni(iPr-amd)2(g) + Al* → NiAl(s) + 2 CH3CH(CH3)NC(CH3)NC(CH3)CH3(g) + H2(g)", "steps": [{"step": "Ni(iPr-amd)2(g) → Ni(iPr-amd)2*", "rev-vdW-DF2": [-1.11, 0.0, 3.6, 3.6, 3.6], "r²SCAN+rVV10": [-1.09, 0.0, 3.6, 3.6, 3.6], "optB88-vdW": [-1.41, 0.0, 3.6, 3.6, 3.6], "RPBE": [0.8, 0.8, -11.6, -10.0, -8.9]}, {"step": "Ni(iPr-amd)2* → Ni(CH3CH(CH3)NC(CH3)NC(CH3)CH3)(iPr-amd)* + H*", "rev-vdW-DF2": [-4.72, 0.0, 13.0, 13.1, 13.1], "r²SCAN+rVV10": [-4.91, 0.0, 13.0, 13.1, 13.1], "optB88-vdW": [-4.68, 0.0, 13.0, 13.1, 13.1], "RPBE": [-2.97, 0.0, 13.0, 13.1, 12.6], "bonds_at_the_saddle": "C–H 1.41 Å", "log10_prefactor": 13.1}, {"step": "Ni(CH3CH(CH3)NC(CH3)NC(CH3)CH3)(iPr-amd)* → Ni(iPr-amd)* + CH3CH(CH3)NC(CH3)NC(CH3)CH3*", "note": "Its top isn't a converged saddle, but is held where a learned potential's was.", "rev-vdW-DF2": [-1.29, 0.62, 6.0, 7.2, 8.0], "r²SCAN+rVV10": [-1.38, 0.71, 5.1, 6.4, 7.4], "optB88-vdW": [-1.28, 0.62, 6.0, 7.2, 8.1], "RPBE": [-1.68, 0.54, 6.9, 8.0, 8.7], "log10_prefactor": 12.7}, {"step": "Ni(iPr-amd)* → Ni(CH3CH(CH3)NC(CH3)NC(CH3)CH3)* + H*", "rev-vdW-DF2": [-0.19, 0.65, 7.3, 8.3, 9.0], "r²SCAN+rVV10": [-0.15, 0.6, 7.9, 8.8, 9.4], "optB88-vdW": [-0.22, 0.74, 6.3, 7.5, 8.4], "RPBE": [-0.58, 0.7, 6.8, 7.9, 8.7], "bonds_at_the_saddle": "C–H 1.57 Å", "log10_prefactor": 14.0}, {"step": "Ni(CH3CH(CH3)NC(CH3)NC(CH3)CH3)* → Ni* + CH3CH(CH3)NC(CH3)NC(CH3)CH3*", "rev-vdW-DF2": [-0.26, 1.05, 1.2, 3.2, 4.5], "r²SCAN+rVV10": [-0.11, 1.27, -1.1, 1.2, 2.9], "optB88-vdW": [-0.32, 0.98, 2.0, 3.8, 5.1], "RPBE": [-0.24, 1.19, -0.2, 2.0, 3.5], "bonds_at_the_saddle": "Ni–N 3.52 Å", "log10_prefactor": 12.4}, {"step": "CH3CH(CH3)NC(CH3)NC(CH3)CH3* → CH3CH(CH3)NC(CH3)NC(CH3)CH3(g)", "times": "2", "rev-vdW-DF2": [3.55, 3.55, -16.9, -10.5, -5.9], "r²SCAN+rVV10": [3.79, 3.79, -19.4, -12.5, -7.7], "optB88-vdW": [3.7, 3.7, -18.5, -11.8, -7.1], "RPBE": [1.77, 1.77, 2.0, 5.2, 7.4], "log10_prefactor": 20.8}, {"step": "2 H* → H2*", "rev-vdW-DF2": [1.0, 1.2, 0.7, 2.9, 4.5], "r²SCAN+rVV10": [1.13, 1.35, -0.9, 1.6, 3.4], "optB88-vdW": [1.07, 1.28, -0.2, 2.2, 3.9], "RPBE": [0.84, 1.16, 1.1, 3.3, 4.8], "bonds_at_the_saddle": "H–H 0.83 Å", "log10_prefactor": 13.5}, {"step": "H2* → H2(g)", "rev-vdW-DF2": [0.04, 0.04, 11.3, 11.2, 11.1], "r²SCAN+rVV10": [0.03, 0.03, 11.4, 11.3, 11.2], "optB88-vdW": [0.05, 0.05, 11.2, 11.1, 11.0], "RPBE": [0.0, 0.0, 11.7, 11.5, 11.4], "log10_prefactor": 11.5}, {"step": "Ni* → Ni(s)", "reaction_energy_eV": {"rev-vdW-DF2": 0.21, "r²SCAN+rVV10": -0.05, "optB88-vdW": 0.28, "RPBE": 0.38}}, {"step": "Ni(s) + Al* → NiAl(s)", "reaction_energy_eV": {"rev-vdW-DF2": -0.79, "r²SCAN+rVV10": -0.84, "optB88-vdW": -0.71, "RPBE": -0.78}}]}, {"dose": "AlH(CH3)2", "sum": "3/4 [AlH(CH3)2]2(g) → 1/2 Al(CH3)3(g) + Al* + 3/2 CH4(g)", "steps": [{"step": "[AlH(CH3)2]2(g) → 2 AlH(CH3)2*", "times": "3/4", "rev-vdW-DF2": [-2.8, 0.0, 4.8, 4.4, 2.9], "r²SCAN+rVV10": [-3.14, 0.0, 4.9, 4.8, 4.2], "optB88-vdW": [-2.72, 0.0, 4.8, 4.5, 3.1], "RPBE": [-1.59, 0.0, 4.7, 3.1, 1.5]}, {"step": "AlH(CH3)2* → Al(CH3)2* + H*", "times": "1/2", "rev-vdW-DF2": [-0.11, 0.43, 9.4, 10.1, 10.6], "r²SCAN+rVV10": [-0.07, 0.52, 8.3, 9.2, 9.9], "optB88-vdW": [-0.13, 0.42, 9.4, 10.1, 10.6], "RPBE": [-0.17, 0.42, 9.4, 10.1, 10.6], "bonds_at_the_saddle": "Al–H 3.35 Å", "log10_prefactor": 13.8}, {"step": "AlH(CH3)2* → AlH(CH3)* + CH3*", "rev-vdW-DF2": [-0.66, 0.0, 12.6, 12.6, 12.6], "r²SCAN+rVV10": [-0.63, 0.02, 12.4, 12.4, 12.4], "optB88-vdW": [-0.71, 0.0, 12.7, 12.7, 12.7], "RPBE": [-0.81, 0.0, 12.7, 12.7, 12.6], "bonds_at_the_saddle": "Al–C 2.36 Å", "log10_prefactor": 12.6}, {"step": "AlH(CH3)* → AlH* + CH3*", "rev-vdW-DF2": [-0.22, 0.72, 4.8, 6.0, 6.9], "r²SCAN+rVV10": [-0.16, 0.81, 3.7, 5.2, 6.2], "optB88-vdW": [-0.27, 0.71, 4.9, 6.1, 7.0], "RPBE": [-0.18, 0.88, 3.0, 4.6, 5.7], "bonds_at_the_saddle": "Al–C 3.27 Å", "log10_prefactor": 12.3}, {"step": "Al(CH3)2* + CH3* → Al(CH3)3*, with no saddle by assumption", "times": "1/2", "note": "Many starts of Al(CH3)3* fell apart as they relaxed on the learned potential PET-MAD, so the simulation lets it split and rejoin with no saddle, beside any path that has one. DFT didn't test that.", "reaction_energy_eV": {"rev-vdW-DF2": 0.74, "r²SCAN+rVV10": 0.69, "optB88-vdW": 0.77, "RPBE": 0.96}}, {"step": "Al(CH3)3* → Al(CH3)3(g)", "times": "1/2", "rev-vdW-DF2": [1.49, 1.49, 3.5, 6.1, 7.9], "r²SCAN+rVV10": [1.74, 1.74, 0.9, 3.9, 6.0], "optB88-vdW": [1.47, 1.47, 3.7, 6.2, 8.0], "RPBE": [0.5, 0.5, 13.0, 13.1, 13.1], "log10_prefactor": 19.2}, {"step": "AlH* → Al* + H*", "rev-vdW-DF2": [-0.28, 0.42, 8.7, 9.4, 10.0], "r²SCAN+rVV10": [-0.34, 0.47, 8.2, 9.1, 9.7], "optB88-vdW": [-0.27, 0.46, 8.3, 9.1, 9.7], "RPBE": [-0.15, 0.58, 7.0, 8.1, 8.8], "bonds_at_the_saddle": "Al–H 2.79 Å", "log10_prefactor": 13.2}, {"step": "CH3* + H* → CH4*", "times": "3/2", "rev-vdW-DF2": [0.66, 1.57, -4.2, -1.4, 0.6], "r²SCAN+rVV10": [0.74, 1.69, -5.4, -2.4, -0.2], "optB88-vdW": [0.73, 1.69, -5.5, -2.4, -0.2], "RPBE": [0.4, 1.58, -4.4, -1.5, 0.6], "bonds_at_the_saddle": "C–H 1.44 Å", "log10_prefactor": 12.4}, {"step": "CH4* → CH4(g)", "times": "3/2", "rev-vdW-DF2": [0.1, 0.1, 11.6, 11.6, 11.5], "r²SCAN+rVV10": [0.11, 0.11, 11.5, 11.5, 11.5], "optB88-vdW": [0.13, 0.13, 11.2, 11.3, 11.3], "RPBE": [-0.04, 0.0, 13.0, 12.8, 12.6], "log10_prefactor": 12.5}]}]}, "competing_reactions": {"fastest_steps_of_each_reactant_and_ligand": {"Ni(iPr-amd)2*": [{"step": "Ni(iPr-amd)2* → Ni(CH3CH(CH3)NC(CH3)NC(CH3)CH3)(iPr-amd)* + H*", "values": "as above"}, {"step": "Ni(iPr-amd)2* + H* → Ni(iPr-amd)* + HiPr-amd*", "note": "Its top isn't a converged saddle, but is held where a learned potential's was.", "rev-vdW-DF2": [-5.38, 0.0, 13.0, 13.1, 13.1], "r²SCAN+rVV10": [-5.71, 0.0, 13.0, 13.1, 13.1], "optB88-vdW": [-5.19, 0.0, 13.0, 13.0, 12.6], "RPBE": [-3.87, 1.19, -1.0, 1.0, 2.4], "log10_prefactor": 13.1}, {"step": "Ni(iPr-amd)2* → Ni(iPr-amd)2(g)", "rev-vdW-DF2": [1.11, 1.11, 7.9, 9.9, 11.3], "r²SCAN+rVV10": [1.09, 1.09, 8.2, 10.1, 11.4], "optB88-vdW": [1.41, 1.41, 4.7, 7.2, 9.0], "RPBE": [-0.8, 0.0, 13.0, 13.1, 13.1], "log10_prefactor": 19.6}], "AlH(CH3)2*": [{"step": "AlH(CH3)2* → AlH(CH3)* + CH3*", "values": "as above"}, {"step": "AlH(CH3)2* → Al(CH3)2* + H*", "values": "as above"}, {"step": "AlH(CH3)2* → AlH(CH3)2(g)", "rev-vdW-DF2": [2.17, 2.17, -4.7, -0.8, 1.9], "r²SCAN+rVV10": [2.44, 2.44, -7.5, -3.2, -0.1], "optB88-vdW": [2.15, 2.15, -4.4, -0.6, 2.1], "RPBE": [1.47, 1.47, 2.8, 5.3, 7.1], "log10_prefactor": 18.3}], "iPr-amd*": [{"step": "iPr-amd* → CH3CH(CH3)NCCH3* + CH3CH(CH3)N*", "rev-vdW-DF2": [-0.56, 0.2, 11.0, 11.3, 11.4], "r²SCAN+rVV10": [-0.46, 0.21, 10.9, 11.1, 11.3], "optB88-vdW": [-0.68, 0.13, 11.8, 11.9, 11.9], "RPBE": [-0.54, 0.48, 8.1, 8.8, 9.3], "bonds_at_the_saddle": "C–N 1.92 Å", "log10_prefactor": 13.0}, {"step": "iPr-amd* → CH3CH(CH3)NC(CH3)NC(CH3)CH3* + H*", "rev-vdW-DF2": [-0.14, 0.63, 6.8, 7.6, 8.2], "r²SCAN+rVV10": [-0.12, 0.64, 6.7, 7.6, 8.2], "optB88-vdW": [-0.2, 0.63, 6.8, 7.7, 8.2], "RPBE": [0.02, 1.07, 2.1, 3.8, 4.9], "bonds_at_the_saddle": "C–H 1.61 Å", "log10_prefactor": 13.2}], "CH3*": [{"step": "CH3* → CH2* + H*", "rev-vdW-DF2": [-0.2, 1.3, -0.3, 1.8, 3.4], "r²SCAN+rVV10": [-0.18, 1.35, -0.9, 1.4, 2.9], "optB88-vdW": [-0.26, 1.34, -0.7, 1.5, 3.0], "RPBE": [-0.08, 1.41, -1.5, 0.8, 2.5], "bonds_at_the_saddle": "C–H 1.59 Å", "log10_prefactor": 13.2}, {"step": "CH3* → CH3(g)", "rev-vdW-DF2": [2.71, 2.71, -12.1, -7.3, -4.0], "r²SCAN+rVV10": [2.61, 2.61, -11.1, -6.5, -3.3], "optB88-vdW": [2.72, 2.72, -12.2, -7.4, -4.1], "RPBE": [2.31, 2.31, -7.9, -3.9, -1.0], "log10_prefactor": 16.5}]}, "the_precursor_alone": {"about": "One dose and purge of the precursor on the clean face at 400 °C, in rev-vdW-DF2's simulation.", "gases_given_off_less_taken_up_per_nm2": {"H2(g)": 5.5, "Ni(iPr-amd)2(g)": -0.6, "CH3CH(CH3)NC(CH3)NC(CH3)CH3(g)": 0.035}, "left_on_each_nm2": {"CH2C(CH2)N*": 2.1, "C2*": 1.1, "Ni*": 0.97, "Al*": 0.31, "N*": 0.26, "CHCHCH*": 0.24}, "one_of_its_routes": "Ni(iPr-amd)2(g) → Ni* + 4 CH2C(CH2)N* + 9 H2(g) + 2 C2*", "steps": [{"step": "Ni(iPr-amd)2(g) → Ni(iPr-amd)2*", "values": "as above"}, {"step": "Ni(iPr-amd)2* → Ni(CH3CH(CH3)NC(CH3)NC(CH3)CH3)(iPr-amd)* + H*", "values": "as above"}, {"step": "Ni(CH3CH(CH3)NC(CH3)NC(CH3)CH3)(iPr-amd)* → Ni(iPr-amd)* + CH3CH(CH3)NC(CH3)NC(CH3)CH3*", "values": "as above"}, {"step": "Ni(iPr-amd)* → Ni* + iPr-amd*", "note": "Its lowest proposed path had no saddle. Any further barrier is the height of a pose on that path over the lowest one.", "rev-vdW-DF2": [-0.3, 0.74, 5.9, 7.3, 8.4], "r²SCAN+rVV10": [-0.14, 0.85, 4.8, 6.4, 7.6], "optB88-vdW": [-0.35, 0.72, 6.1, 7.5, 8.5], "RPBE": [-0.85, 0.72, 6.2, 7.6, 8.5], "log10_prefactor": 13.9}, {"step": "iPr-amd* → CH3CH(CH3)NCCH3* + CH3CH(CH3)N*", "times": "2", "values": "as above"}, {"step": "CH3CH(CH3)NCCH3* → CH3C(CH3)NCCH3* + H*", "times": "2", "rev-vdW-DF2": [0.33, 0.88, 4.5, 5.9, 6.9], "r²SCAN+rVV10": [0.41, 0.91, 4.1, 5.6, 6.7], "optB88-vdW": [0.31, 0.91, 4.2, 5.7, 6.7], "RPBE": [0.48, 0.97, 3.6, 5.1, 6.3], "bonds_at_the_saddle": "C–H 1.59 Å", "log10_prefactor": 13.7}, {"step": "CH3C(CH3)NCCH3* → CH3C(CH3)N* + CH3C*", "times": "2", "rev-vdW-DF2": [-0.93, 0.77, 6.6, 8.0, 9.0], "r²SCAN+rVV10": [-1.08, 0.55, 9.0, 10.0, 10.7], "optB88-vdW": [-0.99, 0.72, 7.1, 8.4, 9.4], "RPBE": [-1.37, 0.62, 8.2, 9.3, 10.1], "bonds_at_the_saddle": "C–N 1.84 Å", "log10_prefactor": 14.8}, {"step": "CH3CH(CH3)N* → CH3C(CH3)N* + H*", "times": "2", "rev-vdW-DF2": [-0.41, 0.17, 12.0, 12.1, 12.2], "r²SCAN+rVV10": [-0.47, 0.13, 12.5, 12.5, 12.5], "optB88-vdW": [-0.42, 0.2, 11.7, 11.9, 12.0], "RPBE": [-0.45, 0.31, 10.5, 10.9, 11.2], "bonds_at_the_saddle": "C–H 1.54 Å", "log10_prefactor": 13.6}, {"step": "CH3C(CH3)N* → CH3C(CH2)N* + H*", "times": "4", "rev-vdW-DF2": [-0.44, 0.91, 3.7, 5.1, 6.1], "r²SCAN+rVV10": [-0.51, 1.0, 2.8, 4.3, 5.4], "optB88-vdW": [-0.49, 0.89, 3.9, 5.2, 6.2], "RPBE": [-0.14, 1.12, 1.5, 3.2, 4.5], "bonds_at_the_saddle": "C–H 1.70 Å", "log10_prefactor": 13.1}, {"step": "CH3C(CH2)N* → CH2C(CH2)N* + H*", "times": "4", "rev-vdW-DF2": [-0.96, 0.88, 4.8, 6.1, 7.1], "r²SCAN+rVV10": [-1.03, 1.01, 3.4, 5.0, 6.1], "optB88-vdW": [-1.01, 0.84, 5.1, 6.4, 7.4], "RPBE": [-0.79, 0.97, 3.8, 5.3, 6.4], "bonds_at_the_saddle": "C–H 1.81 Å", "log10_prefactor": 13.9}, {"step": "CH3C* → CH2C* + H*", "times": "2", "rev-vdW-DF2": [0.03, 1.3, -0.2, 2.0, 3.5], "r²SCAN+rVV10": [-0.07, 1.39, -1.1, 1.3, 2.9], "optB88-vdW": [0.02, 1.29, 0.0, 2.1, 3.6], "RPBE": [0.3, 1.48, -2.1, 0.4, 2.2], "bonds_at_the_saddle": "C–H 1.51 Å", "log10_prefactor": 13.4}, {"step": "CH2C* → CHC* + H*", "times": "2", "rev-vdW-DF2": [-0.05, 0.9, 4.8, 6.2, 7.3], "r²SCAN+rVV10": [0.01, 0.95, 4.3, 5.8, 6.9], "optB88-vdW": [-0.11, 0.88, 5.0, 6.4, 7.4], "RPBE": [0.05, 1.01, 3.6, 5.3, 6.4], "bonds_at_the_saddle": "C–H 1.84 Å", "log10_prefactor": 14.1}, {"step": "CHC* → C2* + H*", "times": "2", "rev-vdW-DF2": [0.21, 1.21, 1.5, 3.5, 5.0], "r²SCAN+rVV10": [0.24, 1.19, 1.7, 3.8, 5.2], "optB88-vdW": [0.12, 1.17, 1.9, 3.9, 5.3], "RPBE": [0.28, 1.26, 0.9, 3.1, 4.6], "bonds_at_the_saddle": "C–H 1.85 Å", "log10_prefactor": 14.2}, {"step": "CH3CH(CH3)NC(CH3)NC(CH3)CH3* + H* → iPr-amd*", "rev-vdW-DF2": [0.14, 0.77, 3.9, 5.3, 6.3], "r²SCAN+rVV10": [0.12, 0.76, 4.1, 5.4, 6.4], "optB88-vdW": [0.2, 0.83, 3.3, 4.8, 5.8], "RPBE": [-0.02, 1.05, 1.0, 2.9, 4.2], "bonds_at_the_saddle": "C–H 1.61 Å", "log10_prefactor": 12.1}, {"step": "2 H* → H2*", "times": "9", "values": "as above"}, {"step": "H2* → H2(g)", "times": "9", "values": "as above"}]}, "by_thermodynamics": {"about": "Each reactant's most favourable overall reaction by itself or with the film, whatever its rate, among the calculated solids and this network's gases, by rev-vdW-DF2's free energy at 300 °C.", "Ni(iPr-amd)2": {"reaction": "23/2 NiAl(s) + Ni(iPr-amd)2(g) → 5/2 Ni5Al3(s) + 4 AlN(s) + 15/2 C(s) + 17/2 CH4(g)", "electronic energy, and free energy at 200, 300 and 400 °C with each gas at 1 bar, in eV": {"rev-vdW-DF2": [-12.91, -17.78, -18.63, -19.46], "r²SCAN+rVV10": [-13.22, -18.09, -18.94, -19.77], "optB88-vdW": [-13.97, -18.84, -19.69, -20.52], "RPBE": [-11.65, -16.52, -17.37, -18.2]}, "agreement": "The functionals agree on the sign at 300 °C, where they differ by up to 2.32 eV, or 12% of its mean size."}, "AlH(CH3)2": {"reaction": "2 NiAl(s) + AlH(CH3)2(g) → Ni2Al3(s) + 1/4 C(s) + 7/4 CH4(g)", "electronic energy, and free energy at 200, 300 and 400 °C with each gas at 1 bar, in eV": {"rev-vdW-DF2": [-2.04, -1.97, -1.98, -1.99], "r²SCAN+rVV10": [-2.14, -2.07, -2.08, -2.09], "optB88-vdW": [-1.98, -1.91, -1.92, -1.93], "RPBE": [-1.93, -1.87, -1.88, -1.88]}, "agreement": "The functionals agree on the sign at 300 °C, where they differ by up to 0.20 eV, or 10% of its mean size."}}, "decomposition_in_the_gas": {"method": "Single points in Gaussian bases in our DFT code, on PBE0-D3(BJ) structures, for the single steps that a search with the learned potential OrbMol-v2 found likeliest. Saddles have transition-state theory's rates, and bonds that break without one a ceiling, from rejoining at every collision. The rates are for 10 Pa of the vapour in 100 Pa of N2, and are forward ones alone, so less is lost where the products rejoin. Surfaces, chains and routes of several steps aren't counted, and can be far faster. Against 5 measured rates of silanes' and aluminium alkyls' eliminations at high pressure, the rates were off by a mean factor of 18.1 in ωB97M-V, 19.8 in PBE0-D3(BJ) and 86.0 in r²SCAN-D4. As free-energy barriers, in ωB97M-V, 8 differences between them of over 0.2 eV (0.68 on average) were 29% off, and 100% had the right sign. So ωB97M-V missed our pass mark (tenfold, with differences under 50% off and 85% right in sign). No transition metal's rate was checked, nor the slowing at low pressure. These rates aren't in the simulation.", "Ni(iPr-amd)2": {"no_result": "It isn't given here."}, "AlH(CH3)2": {"fastest_at_400_°C": "AlH(CH3)2 → AlH(CH3) + CH3", "log10 of a ceiling on the calculated channels' forward rate per second at 200, 300 and 400 °C": {"ωB97M-V": [-20.9, -14.0, -9.5], "PBE0-D3(BJ)": [-19.9, -12.5, -7.8], "r²SCAN-D4": [-18.8, -11.5, -6.9], "ωB97M(2)": [-21.1, -13.9, -9.3], "CCSD(T)": [-20.2, -13.2, -8.7]}, "notes_on_the_results": {"doubts": ["The splitting of Al2H2(CH3)4 or Al3H3(CH3)6 isn't counted as decomposition. In ωB97M-V, under 0.1% of the formula units in 10 Pa are single AlH(CH3)2 at 100 °C, and 99.9% at 400 °C. The total lacks their reactions with each other, and the oligomers' own channels."]}}}}, "simulated_growth": {"about": "Simulated every 25 °C. Growth is the metal's atoms a nm² in the last cycle, and counts from 0.15. It's unlimited, as in chemical vapour deposition, if it's over 30 or if a dose of the precursor by itself still deposits over a quarter as much after 200 to 1,900 s of it, on the shared steps, which lack any traps or routes that this cycle's add. That deposit may then still be changing, by tenfold or more. What one reactant deposits otherwise is named at about that share, and etching is a net loss of the metal. Such rates assume an endless supply of gas. Self-limited growth needn't be saturated, since the cycle may clear the residues that stop a reactant by itself. A window is where growth is self-limited, the metal's share of the deposit is within 9 at.% of the film's, the precursor doesn't go on depositing with its residues, and no foreign solid is named. One is named only if it's favoured at the end of every dose (in unlimited growth, of the precursor's), among the elements and the incomplete set of compounds, nearly all binary, that were calculated. The face also has to hold over one atom a nm² of each of its foreign elements, even if only in whole ligands, so a solid may be favoured within a window too. Of several, the one that gains most for each of its atoms is named, though another may be more stable. All four functionals put every checked deposition from a halide, a carbonyl or RuO4 too far uphill, by about half of its enthalpy's mean size, so a lack of growth, or etching, may be false even where they agree.", "doubt": "The precursor's carbon has no sink in the model's main runs, so any that stays shuts the face, and limits the growth by assumption. A lack of deposition by the precursor alone, or a window's upper end, is therefore no sign that it's stable. In the other limit, if its carbon can also become graphite with no barrier, which may be too easy, the precursor alone still stops up to 650 °C in rev-vdW-DF2. Other residues, or fragments that don't reach bare C, can still shut the face, so that is no sign of stability either. In rev-vdW-DF2, optB88-vdW and RPBE the equations couldn't be integrated at some temperatures up to 400 °C, which count as giving no growth.", "rev-vdW-DF2": {"outcomes": {"50 to 350 °C": "the cycles deposit an excess of the co-reactant's metal, with solid AlN favoured; the co-reactant by itself, from the clean face, goes on depositing its own metal", "375 to 425 °C": "the equations couldn't be integrated", "450 °C": "the cycles deposit an excess of the co-reactant's metal, with solid C favoured; the co-reactant by itself, from the clean face, goes on depositing its own metal", "475 to 500 °C": "the equations couldn't be integrated", "525 to 650 °C": "the cycles deposit an excess of the co-reactant's metal, with solid C favoured; the co-reactant by itself, from the clean face, goes on depositing its own metal"}, "°C": [100, 150, 200, 250, 300, 350], "Ni in a cycle": [0, 0, 0, 0, 0, 0], "Al in a cycle": [270, 7800, 54000, 220000, 560000, 840000], "Ni from the precursor alone, with no sink for its carbon": [0, 0, 0, 0, 0, 0], "Ni from the precursor alone, if its residues can form solids, and its carbon graphite, with no barrier": [0, 0, 0, 0, 0, 0], "atoms from AlH(CH3)2 alone, in one dose after a long exposure of the clean face": [680, 8000, 54000, 220000, 560000, 840000], "still_changing_in_the_last_cycle": "75 to 100 °C", "C left in broken ligands by its first dose": [14, 12, 12, 11, 9.6, 9.5]}, "r²SCAN+rVV10": {"outcomes": {"50 °C": "no growth of NiAl, with solid AlN favoured", "75 °C": "no growth of NiAl, with solid AlN favoured; the co-reactant by itself, from the clean face, goes on depositing its own metal", "100 to 400 °C": "the cycles deposit an excess of the co-reactant's metal, with solid AlN favoured; the co-reactant by itself, from the clean face, goes on depositing its own metal", "425 °C": "the equations couldn't be integrated", "450 °C": "the cycles deposit an excess of the co-reactant's metal, with solid C favoured; the co-reactant by itself, from the clean face, goes on depositing its own metal", "475 °C": "the equations couldn't be integrated", "500 to 650 °C": "the cycles deposit an excess of the co-reactant's metal, with solid C favoured; the co-reactant by itself, from the clean face, goes on depositing its own metal"}, "°C": [100, 150, 200, 250, 300, 350, 400], "Ni in a cycle": [0.01, 0, 0, 0, 0, 0, 0], "Al in a cycle": [3.6, 110, 2300, 28000, 140000, 470000, 1000000], "Ni from the precursor alone, with no sink for its carbon": [0, 0, 0, 0, 0, 0, 0], "Ni from the precursor alone, if its residues can form solids, and its carbon graphite, with no barrier": [0, 0, 0, 0, 0, 0, 0], "atoms from AlH(CH3)2 alone, in one dose after a long exposure of the clean face": [3.1, 140, 2600, 29000, 140000, 470000, 1000000], "still_changing_in_the_last_cycle": "125 °C", "C left in broken ligands by its first dose": [14, 13, 12, 11, 10, 9.8, 9.6], "at_75_°C_where_the_cycles_give_no_growth": {"left_on_each_nm2": {"Al*": 11, "AlH2(CH3)*": 8.2, "H*": 7.9, "CH3C(CH3)N*": 2.8}, "most_limiting_step": "The face is still slowly filling with C and N, of which the doses remove less than they bring."}}, "optB88-vdW": {"outcomes": {"50 to 250 °C": "the cycles deposit an excess of the co-reactant's metal, with solid AlN favoured; the co-reactant by itself, from the clean face, goes on depositing its own metal", "275 °C": "the cycles deposit an excess of the co-reactant's metal, with solid C favoured; the co-reactant by itself, from the clean face, goes on depositing its own metal", "300 to 350 °C": "the cycles deposit an excess of the co-reactant's metal, with solid AlN favoured; the co-reactant by itself, from the clean face, goes on depositing its own metal", "375 °C": "the equations couldn't be integrated", "400 to 475 °C": "the cycles deposit an excess of the co-reactant's metal, with solid C favoured; the co-reactant by itself, from the clean face, goes on depositing its own metal", "500 to 525 °C": "the equations couldn't be integrated", "550 to 650 °C": "the cycles deposit an excess of the co-reactant's metal, with solid C favoured; the co-reactant by itself, from the clean face, goes on depositing its own metal"}, "°C": [100, 150, 200, 250, 300, 350, 400], "Ni in a cycle": [0, 0.0087, 0, 0, 0, 0, 0], "Al in a cycle": [45, 1300, 9800, 48000, 140000, 260000, 350000], "Ni from the precursor alone, with no sink for its carbon": [0, 0, 0, 0, 0, 0, 0], "Ni from the precursor alone, if its residues can form solids, and its carbon graphite, with no barrier": [0, 0, 0, 0, 0, 0, 0], "atoms from AlH(CH3)2 alone, in one dose after a long exposure of the clean face": [100, 1300, 9800, 48000, 140000, 260000, 350000], "still_changing_in_the_last_cycle": "75 to 100 °C", "C left in broken ligands by its first dose": [14, 13, 12, 12, 10, 9.7, 9.5]}, "RPBE": {"outcomes": {"50 °C": "the equations couldn't be integrated", "75 to 100 °C": "no growth of NiAl", "125 °C": "no growth of NiAl; the co-reactant by itself, from the clean face, goes on depositing its own metal", "150 to 175 °C": "the cycles deposit an excess of the co-reactant's metal, with solid C favoured; the co-reactant by itself, from the clean face, goes on depositing its own metal", "200 °C": "the equations couldn't be integrated", "225 to 300 °C": "the cycles deposit an excess of the co-reactant's metal, with solid C favoured; the co-reactant by itself, from the clean face, goes on depositing its own metal", "325 °C": "the equations couldn't be integrated", "350 to 650 °C": "the cycles deposit an excess of the co-reactant's metal, with solid C favoured; the co-reactant by itself, from the clean face, goes on depositing its own metal"}, "°C": [100, 150, 250, 300, 350, 400], "Ni in a cycle": [0, 0, 0, 0, 0, 0], "Al in a cycle": [0.12, 3.8, 790, 6200, 31000, 64000], "Ni from the precursor alone, with no sink for its carbon": [0, 0, 0, 0, 0, 0], "Ni from the precursor alone, if its residues can form solids, and its carbon graphite, with no barrier": [0, 0, 0, 0, 0, 0], "atoms from AlH(CH3)2 alone, in one dose after a long exposure of the clean face": [0.091, 3.8, 790, 6200, 31000, 64000], "still_changing_in_the_last_cycle": "100 and 150 °C", "C left in broken ligands by its first dose": [0, 0, 0, 0, 0, 0], "at_125_°C_where_the_cycles_give_no_growth": {"left_on_each_nm2": {"Al*": 11, "Al(CH3)*": 5.8, "CH3*": 2.4, "CH2*": 1.6}}}, "rev-vdW-DF2, if every adsorbate crowds every other": {"50 °C": "no growth of NiAl", "75 °C": "no growth of NiAl, with solid AlN favoured", "100 to 125 °C": "no growth of NiAl, with solid AlN favoured; the co-reactant by itself, from the clean face, goes on depositing its own metal", "150 to 400 °C": "the cycles deposit an excess of the co-reactant's metal, with solid AlN favoured; the co-reactant by itself, from the clean face, goes on depositing its own metal", "425 to 650 °C": "the cycles deposit an excess of the co-reactant's metal, with solid C favoured; the co-reactant by itself, from the clean face, goes on depositing its own metal"}}, "one_simulated_cycle": {"about": "Cycle 80 of rev-vdW-DF2's simulation at 350 °C, on each nm². Only the largest amounts are given.", "doses": [{"dose": "Ni(iPr-amd)2", "gases_given_off_less_taken_up": {"H2(g)": 0.67, "Al(CH3)3(g)": 0.046}, "left_after_its_purge": {"Al*": 11, "Al(CH3)*": 5.1, "C*": 3.2, "CH2C(CH2)N*": 2.3, "CHCHCH*": 0.24, "CH2*": 0.1}, "change_in_solids": {"Al(s)": 0.16}}, {"dose": "AlH(CH3)2", "gases_given_off_less_taken_up": {"AlH(CH3)2(g)": -2500000, "Al(CH3)3(g)": 1700000, "H2(g)": 1300000, "[AlH(CH3)2]2(g)": -4100, "AlH2(CH3)(g)": 270, "CH4(g)": 260, "CH3(g)": 23}, "left_after_its_purge": {"Al*": 11, "Al(CH3)*": 5.2, "C*": 2.6, "CH2C(CH2)N*": 2.3, "CH2*": 0.77, "CHCHCH*": 0.24}, "change_in_solids": {"Al(s)": 840000}}]}, "simulated_window_up_to_400_°C": {"rev-vdW-DF2": "none", "r²SCAN+rVV10": "none", "optB88-vdW": "none", "RPBE": "none", "agreement": "No functional has one.", "rev-vdW-DF2, if every adsorbate crowds every other": "none"}}